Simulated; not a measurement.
{"formula": "YHSe", "space_group": "P-6m2", "property": "piezoelectric response", "method": {"name": "r²SCAN, from the Berry phases and stresses of strained cells, the Born charges and the vibrations at Γ, at 0 K", "program": "dft", "known_error": "In our tests of r²SCAN on three crystals like wurtzite, d₃₃ was 2 to 20% from the measured one, and a soft crystal's coefficients, or those whose electrons' and atoms' parts largely cancel, can be much further off."}, "notes": ["The H nuclei's zero-point motion is left out, and can change the response greatly where a hydrogen bond is short or a group of atoms turns easily.", "The coefficients are the independent ones of one domain, in Voigt's notation, with x along a and y in the plane of a and b. e is for a held strain, and d for a free crystal. Both change sign in the inverted crystal.", "The remaining notes are on the crystal's structure and ground state.", "The gap in r²SCAN is typically 20 to 30% too narrow, by our tests."], "structure": {"cell": {"a": 3.839, "c": 3.919}, "sites": [["Y", "1a", 0, 0, 0], ["H", "1c", "1/3", "2/3", 0], ["Se", "1f", "2/3", "1/3", 0.5]], "relaxed_in": "r²SCAN", "starting_structure": "a calculated one from the Materials Project"}, "values": {"largest_longitudinal_e_C_per_m2": 0.3, "largest_longitudinal_d_pC_per_N": 2.3, "largest_shear_d_pC_per_N": 4.7, "size_of_hydrostatic_d_pC_per_N": 0.0, "largest_longitudinal_g_mV_m_per_N": 19.7, "largest_thickness_coupling_k2_percent": 0.4, "largest_shear_thickness_coupling_k2_percent": 1.2, "largest_clamped_film_e31f_C_per_m2": 0.38, "largest_harvesting_figure_GPa": 1.3, "e_C_per_m2": {"e22": 0.3}, "d_pC_per_N": {"d22": 2.3}, "elastic_constants_GPa": {"C11": 179, "C12": 50.4, "C13": 34.5, "C33": 190, "C44": 64.7}}, "ground_state": {"method": "r²SCAN", "program": "dft", "energy_above_hull_meV_per_atom": 0, "magnetic_order": "none"}, "notes_on_the_results": {"notes": ["The longitudinal e is largest in size along the lattice's [1 −1 0], at +0.30 C/m². Of that, +0.28 comes from the electrons with the atoms held, and +0.02 from the atoms' shifts.", "A plate's most nearly longitudinal thickness vibration has a coupling k² of up to 0.4%, with the plate's normal along the lattice's [1 −1 0]. Along it, the static permittivity with the cell held is 13.2, and the stiffness against stretching is 179 GPa. A shear thickness vibration's k² is up to 1.2%, with the normal along a. Its motion is along (x, y, z) = (0.00, 1.00, 0.00), with an e of 0.30 C/m² in size and a stiffness at zero field of 64.2 GPa. The static permittivity along that normal is 13.2.", "In a film that its substrate holds in the plane, the transverse coefficient e₃₁,f, which is the charge on its faces for a stretch in the plane, is up to 0.38 C/m² in size, with the film's normal along the lattice's [1 −1 0]. With that normal, e₃₁,f is −0.38 C/m² for a stretch along (x, y, z) = (0.50, 0.87, 0.00), against −0.06 for one across that. Of the −0.38, −0.36 comes from the electrons with the atoms held, and −0.02 from the atoms' shifts. The harvesting figure e₃₁,f²/ε is up to 1.3 GPa, with the normal along the lattice's [1 −1 0], where the film's relative permittivity is 13.3.", "In size, the largest longitudinal d is 2.3 pC/N, along the lattice's [1 −1 0]. The largest voltage coefficient g of a plate with electrodes on its faces, which is d over the free crystal's permittivity, both along its normal, is 19.7 mV m/N, along the lattice's [1 −1 0]. The largest shear coefficient of any cut is 4.7 pC/N in size, with the field along a, and the shear in a plane that contains the field. The crystal isn't polar, so an equal pressure on all sides gives no polarisation.", "The remaining notes are on the crystal's structure and ground state.", "An estimate puts this formula's other structure higher. It rests on a stored DFT result in the DFT code's r²SCAN+rVV10, shifted by a fit to the scale of the DFT code's r²SCAN. Only the shift depends on a structure that a learned potential relaxed."]}, "run_times": {"this_property": ["r²SCAN DFPT Γ-point phonons, permittivity and Born charges with their ground state (3 atoms, 7×7×7 k-mesh, further k-points of its own for the field's response): 17 s on 4 vCPUs (AMD EPYC).", "r²SCAN single point with Berry-phase polarisation, 5 runs (3 atoms, 7×7×7 k-mesh): 5 to 9 s each on 4 vCPUs (AMD EPYC), summing to 34 s.", "Together these used 3.4 vCPU-minutes."]}}